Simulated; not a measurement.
{"formula": "Ga3PSe3", "space_group": "Pmn2_1", "property": "relaxed structure and formation energy", "method": {"name": "r²SCAN", "program": "dft", "known_error": "On compounds other than oxides and halides in our tests, it missed measured formation enthalpies by 0.06 eV per atom and volumes by 1.6% on average. Its competing phases and elements may have used any of our builds. Put on one zero, their energies agreed within 0.13 meV per atom in nine of ten, but about one magnetic run in fifty ended in another state."}, "notes": ["A learned potential took the relaxation's first steps, and DFT finished it. No distortion of lower symmetry was looked for, except any that an order of spins or orbitals brings, so the crystal may be unstable against one.", "The hull is built from a list of measured and predicted phases of these elements, in the same method. Most of those were relaxed by a learned potential and then loosely by DFT, which in a few left the potential's cell as it was.", "A label such as Ga1 counts that element's sites, in the structure's order.", "Our list of phases has no other structure of this formula, so none was compared.", "The gap in r²SCAN is typically 20 to 30% too narrow, by our tests."], "structure": {"cell": {"a": 3.86, "b": 15.504, "c": 5.553}, "sites": [["Ga", "2a", 0, 0.0587, 0], ["Ga", "2a", 0, 0.5683, 0.0077], ["Ga", "2a", 0, 0.8108, 0.0114], ["P", "2a", 0, 0.9368, 0.2537], ["Se", "2a", 0, 0.1916, 0.2349], ["Se", "2a", 0, 0.4329, 0.2329], ["Se", "2a", 0, 0.6889, 0.2604]], "relaxed_in": "r²SCAN", "before_relaxation": {"source": "a calculated one, made by putting other elements into a structure from the Materials Project or the Crystallography Open Database and relaxing it with the learned potential PET-OMat", "space_group": "Pmn2_1", "cell": {"a": 3.893, "b": 15.693, "c": 5.637}, "sites": [["Ga", "2a", 0, 0.0584, 0], ["Ga", "2a", 0, 0.5685, 0.0083], ["Ga", "2a", 0, 0.8112, 0.0108], ["P", "2a", 0, 0.9367, 0.2534], ["Se", "2a", 0, 0.1921, 0.233], ["Se", "2a", 0, 0.4325, 0.2321], ["Se", "2a", 0, 0.6891, 0.26]]}}, "values": {"formation_energy_eV_per_atom": -0.647, "energy_above_hull_meV_per_atom": 6, "cohesive_energy_eV_per_atom": 3.43, "band_gap_eV": 1.16, "gap_is_direct": true, "least_direct_gap_eV": 1.16, "density_g_per_cm3": 4.77, "volume_Å3_per_atom": 23.73, "magnetic_order": "none", "dimensions_of_bonding": 3, "is_polar": true, "nearest_neighbours_Å": {"Ga–Se": 2.34, "Ga–P": 2.36}, "neighbours": {"Ga1": "3 P (1 at 2.36 and 2 at 2.37 Å) and 1 Se at 2.44 Å [GaP₃Se tetrahedron]", "Ga2": "4 Se (1 at 2.34, 1 at 2.44 and 2 at 2.46 Å) [GaSe₄ tetrahedron, angles 103 to 112°]", "Ga3": "3 Se (1 at 2.34 and 2 at 2.47 Å) and 1 P at 2.37 Å [GaSe₃P tetrahedron, angles 103 to 111°]", "P": "4 Ga (1 at 2.36 and 3 at 2.37 Å)", "Se1 and Se2": "3 Ga at 2.44 to 2.47 Å", "Se3": "2 Ga at 2.34 Å (107° apart)"}, "shortest_distances_of_other_pairs_Å": {"Ga–Ga": 3.76}, "lowest_mixture_of_other_formulas": [{"formula": "Ga2Se3", "space_group": "Cc", "share_of_atoms": 0.714, "formation_energy_eV_per_atom": -0.704, "structure_is_from": "the Materials Project"}, {"formula": "GaP", "space_group": "F-43m", "share_of_atoms": 0.286, "formation_energy_eV_per_atom": -0.526, "structure_is_from": "the Materials Project"}], "energy_above_that_mixture_meV_per_atom": 6}, "notes_on_the_results": {"notes": ["Through its 3 P and 1 Se, Ga1 shares corners with 11 Ga (Ga–P/Se–Ga 109 to 111°). Through its 4 Se, Ga2 shares corners with 7 Ga (Ga–Se–Ga 103 to 109°). Through its 1 P and 3 Se, Ga3 shares corners with 8 Ga (Ga–Se/P–Ga 103 to 111°).", "The formation energy is relative to α-Ga, black P (measured enthalpies usually start from red P or else from white P, which lies higher) and trigonal Se.", "No moments survive from a start with parallel spins.", "The band gap is direct, at Γ."]}, "run_times": {"relaxation_and_ground_state": ["The learned potential PET-MAD, first guess at the structure, which DFT may not use (14 atoms): 12 s on 4 vCPUs (AMD EPYC).", "r²SCAN single point, 2 runs (14 atoms): 25 s (24 k-points, spin-polarised) and 28 s (120 k-points) on 4 vCPUs (AMD EPYC).", "r²SCAN relaxation (14 atoms, 24 k-points, 5 steps): 20 s on 4 vCPUs (AMD EPYC).", "r²SCAN single point with band energies (14 atoms, 24 k-points, bands at 56 k-points): 17 s on 16 vCPUs (AMD EPYC).", "r²SCAN single point with band energies (14 atoms, 24 k-points, bands at 21 k-points): 27 s on 4 vCPUs (AMD EPYC).", "Together these used 12 vCPU-minutes."]}}